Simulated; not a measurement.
{"material": "Pt(111) on BaO-ended BaZrO₃(001) (cubic perovskite structure)", "family": "metal films on oxides and halides", "design": {"metal": "Pt(111)", "substrate": "BaZrO3(001):BaO"}, "interface": "Pt(111) on BaO-ended BaZrO₃(001) (cubic perovskite structure)", "metal_structure": "fcc", "model": "A clean film on a clean face, at 0 K. It is strained to a common cell with at least six of its atoms to a layer, and never to a smaller one or a multiple of that, even where the two lattices match, so it usually meets the face at many different sites. The work of adhesion is the work to part them, or twice the metal's surface energy if that is less. The contact angle follows from it by the Young–Dupré equation.", "method": "r²SCAN+rVV10 with PAW at 450 eV, in the DFT code. The learned potential PET-MAD searched for the face's reconstruction and the film's placing, and DFT relaxed the lowest that it found, with the ceramic's lower half held and the film's outer layers rigid. There is no dipole correction. Each material's crystal and surface energy, and an insulator's band edges, were calculated once beforehand, and aren't among this design's timed runs.", "check_against_measurements": {"summary": "The work of adhesion was compared with published wetting, mostly read at second hand (Harding 1970, Ogino 1973, Li 1992, Gladkikh 2015, and others). Nearly all is of liquid drops, whose works were divided by 0.78, the median ratio of the liquids' measured tensions to the calculated surface energies. On 46 pairs, changes were 0.73 J/m² off, against 0.84 for predicting none, but changes of substrate alone were no better than predicting none, and Fe, Co and Ni on silica came out about 1 J/m² too low. So the least change is supported only for a change of metal. A single contact angle, fitted to all pairs, does better, at 0.60. Pairs that reacted in the laboratory were left out, though some are allowed here, such as Ti on MgO. The angle was not scored, and the height and the barrier are unchecked. Three pairs that were found later, on Y₂O₃ and BaTiO₃, were missed by 0.4 to 0.6 J/m², and leave those figures nearly as they are. Only 16 of the listed crystals were compared, so the rest are unchecked, as are films of Sb, Bi and compounds.", "properties": {"work of adhesion": {"bar": "missed, with an error in a change of 0.73 J/m² where at most 0.45 was allowed, and 73% of signs right where 80% were needed", "least_change_taken_as_resolved": "0.8 J/m²"}}, "failed": {"a work of adhesion's change between two substrates": "an error in a change of 0.68 J/m², against a bar of 0.45 and 0.60 for predicting no change"}}, "known_limit": "The work to part is the strained film's, while the metal's surface energy is the unstrained one. The contact angle, the cap on the work of adhesion and any interface energy therefore mix the two, and may be biased where the strain changes the film's area by over 5%, as it does in this cell. The size of that bias wasn't calculated.", "work_of_adhesion_J_per_m2": 0.98, "work_to_part_J_per_m2": 0.98, "work_to_part_before_sides_relax_J_per_m2": 1.24, "work_to_part_by_PET_MAD_J_per_m2": 0.75, "given_back_as_sides_relax_J_per_m2": {"film": 0.16, "ceramic": 0.1}, "contact_angle_degrees": 122, "metal_surface_energy_J_per_m2": 2.1, "ceramic_surface_energy_mean_of_both_faces_J_per_m2": 1.36, "first_layer_above_highest_ceramic_atom_angstrom": 2.52, "first_layer_to_nearest_ceramic_atom": {"Pt–Ba": {"least_angstrom": 3.06, "mean_angstrom": 3.37, "film_atoms": 15, "film_atoms_near_the_least": 8, "near_means_within_angstrom": 0.35}, "Pt–O": {"least_angstrom": 2.14, "mean_angstrom": 3.16, "film_atoms": 15, "film_atoms_near_the_least": 2, "near_means_within_angstrom": 0.35}, "Pt–Zr": {"least_angstrom": 4.35, "mean_angstrom": 5.03, "film_atoms": 15, "film_atoms_near_the_least": 2, "near_means_within_angstrom": 0.35}}, "in_the_top_angstrom_of_a_cell_of_the_bare_face": "1 O and 1 Ba", "area_angstrom2": 105.5, "film_principal_strains": [0.0466, 0.0071], "angle_as_laid_between_film_shortest_in_plane_bond_and_face_shortest_repeat_degrees": 0.0, "k_mesh": [3, 2, 1], "electron_barrier_with_HSE06_edges_eV": 2.81, "ceramic_HSE06_gap_on_its_mesh_eV": 4.71, "barrier_range_over_the_middle_atoms_eV": 1.02, "barrier_definition": "The bulk's HSE06 conduction edge, lined up on the electrostatic potential at the slab's middle atoms, less the slab's r²SCAN+rVV10 Fermi level. The range is the span of those atoms' line-ups. That span is between single sites of a thin, relaxed slab, and isn't the mean's error. In 173 test designs the innermost atoms alone moved the mean by at most about 0.25 eV.", "bulk_HSE06_and_r2SCAN_edges_seconds_on_16_CPUs": 10, "structure_relaxed_by_PET_MAD": {"cell_angstrom": [[-8.387, 0.0, 0.0], [-4.193, -12.58, 0.0], [0.0, 0.0, 26.705]], "elements": ["Ba", "Ba", "Ba", "Ba", "Ba", "Ba", "O", "O", "O", "O", "O", "O", "Zr", "Zr", "Zr", "Zr", "Zr", "Zr", "O", "O", "O", "O", "O", "O", "O", "O", "O", "O", "O", "O", "Ba", "Ba", "Ba", "Ba", "Ba", "Ba", "O", "O", "O", "O", "O", "O", "Zr", "Zr", "Zr", "Zr", "Zr", "Zr", "O", "O", "O", "O", "O", "O", "O", "O", "O", "O", "O", "O", "Pt", "Pt", "Pt", "Pt", "Pt", "Pt", "Pt", "Pt", "Pt", "Pt", "Pt", "Pt", "Pt", "Pt", "Pt", "Pt", "Pt", "Pt", "Pt", "Pt", "Pt", "Pt", "Pt", "Pt", "Pt", "Pt", "Pt", "Pt", "Pt", "Pt", "Pt", "Pt", "Pt", "Pt", "Pt", "Pt", "Pt", "Pt", "Pt", "Pt", "Pt", "Pt", "Pt", "Pt", "Pt", "Pt", "Pt", "Pt", "Pt", "Pt", "Pt", "Pt", "Pt", "Pt", "Pt", "Pt", "Pt", "Pt", "Pt", "Pt"], "positions_angstrom": [[-8.444, -8.333, 11.609], [-8.338, -4.248, 11.601], [-4.142, -8.335, 11.611], [-4.256, -4.247, 11.605], [-8.492, -12.574, 11.62], [-4.105, -12.576, 11.619], [-6.309, -10.313, 11.878], [-6.289, -6.202, 11.649], [-10.468, -10.472, 11.654], [-10.482, -6.389, 11.655], [-2.117, -2.199, 11.876], [-6.273, -2.082, 11.663], [-6.295, -10.464, 9.704], [-6.292, -6.291, 9.65], [-10.486, -10.468, 9.66], [-2.1, -6.287, 9.653], [-2.102, -2.104, 9.711], [-6.292, -2.102, 9.663], [-8.363, -10.497, 9.622], [-8.389, -6.285, 9.57], [-4.22, -10.495, 9.643], [-4.194, -6.286, 9.57], [-4.171, -2.08, 9.624], [-8.412, -2.083, 9.646], [-6.29, -8.401, 9.615], [-6.292, -4.184, 9.556], [-10.486, -8.388, 9.543], [-2.097, -4.172, 9.64], [-2.094, 0.007, 9.77], [-6.295, 0.003, 9.577], [-8.387, -8.387, 7.491], [-8.387, -4.193, 7.491], [-4.193, -8.387, 7.491], [-4.193, -4.193, 7.491], [-4.193, 0.0, 7.491], [0.0, 0.0, 7.491], [-6.29, -10.483, 7.491], [-6.29, -6.29, 7.491], [-10.483, -10.483, 7.491], [-2.097, -6.29, 7.491], [-2.097, -2.097, 7.491], [-6.29, -2.097, 7.491], [-6.29, -10.483, 5.516], [-6.29, -6.29, 5.516], [-10.483, -10.483, 5.516], [-10.483, -6.29, 5.516], [-2.096, -2.096, 5.516], [-6.29, -2.096, 5.516], [-8.387, -10.483, 5.502], [-8.387, -6.29, 5.502], [-4.194, -10.483, 5.502], [-4.194, -6.29, 5.502], [-4.194, -2.097, 5.502], [-8.387, -2.097, 5.502], [-6.29, -8.387, 5.5], [-6.29, -4.193, 5.5], [-10.483, -8.387, 5.5], [-2.097, -4.193, 5.5], [-2.097, -0.0, 5.5], [-6.29, -0.0, 5.5], [-9.164, -4.919, 14.597], [-3.547, -4.925, 14.609], [-10.552, -7.41, 14.523], [-6.352, -4.894, 14.552], [-4.982, -7.416, 14.584], [-3.556, -9.967, 14.542], [-7.741, -7.408, 14.596], [-6.33, -10.146, 13.988], [-4.951, -12.51, 14.59], [-9.146, -9.964, 14.53], [-7.738, -12.507, 14.598], [-2.132, -2.378, 13.987], [-10.539, -12.456, 14.58], [-4.946, -2.405, 14.518], [-7.74, -2.406, 14.527], [-9.188, -3.195, 16.693], [-3.53, -3.192, 16.695], [-2.164, -5.759, 16.796], [-6.354, -3.254, 16.756], [-4.964, -5.765, 16.786], [-3.563, -8.284, 16.747], [-7.754, -5.757, 16.786], [-6.359, -8.352, 16.726], [-4.999, -10.78, 16.698], [-9.156, -8.288, 16.749], [-7.722, -10.775, 16.697], [-6.353, -13.343, 16.76], [-10.55, -10.794, 16.774], [-9.147, -13.312, 16.779], [-11.947, -13.311, 16.78], [-0.767, -1.58, 18.938], [-3.563, -1.58, 18.938], [-2.165, -4.096, 18.938], [-6.358, -1.58, 18.938], [-4.961, -4.096, 18.938], [-3.563, -6.612, 18.938], [-7.756, -4.096, 18.938], [-6.358, -6.612, 18.938], [-4.961, -9.128, 18.938], [-9.154, -6.612, 18.938], [-7.756, -9.128, 18.938], [-6.358, -11.644, 18.938], [-10.552, -9.128, 18.938], [-9.154, -11.644, 18.938], [-11.949, -11.644, 18.938], [-9.154, -4.935, 21.204], [-3.563, -4.935, 21.204], [-10.552, -7.451, 21.204], [-6.358, -4.935, 21.204], [-4.961, -7.451, 21.204], [-3.563, -9.967, 21.204], [-7.756, -7.451, 21.204], [-6.358, -9.967, 21.204], [-4.961, -12.483, 21.204], [-9.154, -9.967, 21.204], [-7.756, -12.483, 21.204], [-2.165, -2.419, 21.204], [-10.552, -12.483, 21.204], [-4.961, -2.419, 21.204], [-7.756, -2.419, 21.204]]}, "structure_relaxed_by_DFT": {"cell_angstrom": [[-8.387, 0.0, 0.0], [-4.193, -12.58, 0.0], [0.0, 0.0, 26.705]], "elements": ["Ba", "Ba", "Ba", "Ba", "Ba", "Ba", "O", "O", "O", "O", "O", "O", "Zr", "Zr", "Zr", "Zr", "Zr", "Zr", "O", "O", "O", "O", "O", "O", "O", "O", "O", "O", "O", "O", "Ba", "Ba", "Ba", "Ba", "Ba", "Ba", "O", "O", "O", "O", "O", "O", "Zr", "Zr", "Zr", "Zr", "Zr", "Zr", "O", "O", "O", "O", "O", "O", "O", "O", "O", "O", "O", "O", "Pt", "Pt", "Pt", "Pt", "Pt", "Pt", "Pt", "Pt", "Pt", "Pt", "Pt", "Pt", "Pt", "Pt", "Pt", "Pt", "Pt", "Pt", "Pt", "Pt", "Pt", "Pt", "Pt", "Pt", "Pt", "Pt", "Pt", "Pt", "Pt", "Pt", "Pt", "Pt", "Pt", "Pt", "Pt", "Pt", "Pt", "Pt", "Pt", "Pt", "Pt", "Pt", "Pt", "Pt", "Pt", "Pt", "Pt", "Pt", "Pt", "Pt", "Pt", "Pt", "Pt", "Pt", "Pt", "Pt", "Pt", "Pt", "Pt", "Pt"], "positions_angstrom": [[-8.427, -8.349, 11.55], [-8.336, -4.225, 11.55], [-4.16, -8.349, 11.552], [-4.245, -4.226, 11.547], [-8.476, -12.574, 11.558], [-4.098, -12.577, 11.562], [-6.312, -10.286, 11.882], [-6.29, -6.188, 11.633], [-10.467, -10.484, 11.636], [-10.491, -6.438, 11.66], [-2.118, -2.192, 11.879], [-6.269, -2.09, 11.644], [-6.293, -10.462, 9.667], [-6.291, -6.286, 9.634], [-10.483, -10.471, 9.635], [-2.099, -6.296, 9.644], [-2.099, -2.104, 9.674], [-6.289, -2.102, 9.634], [-8.364, -10.497, 9.622], [-8.392, -6.281, 9.578], [-4.218, -10.495, 9.641], [-4.192, -6.282, 9.575], [-4.171, -2.079, 9.621], [-8.409, -2.082, 9.642], [-6.291, -8.398, 9.614], [-6.292, -4.181, 9.547], [-10.485, -8.392, 9.537], [-2.097, -4.175, 9.66], [-2.094, 0.008, 9.763], [-6.295, 0.001, 9.569], [-8.387, -8.387, 7.491], [-8.387, -4.193, 7.491], [-4.193, -8.387, 7.491], [-4.193, -4.193, 7.491], [-4.193, 0.0, 7.491], [0.0, 0.0, 7.491], [-6.29, -10.483, 7.491], [-6.29, -6.29, 7.491], [-10.483, -10.483, 7.491], [-2.097, -6.29, 7.491], [-2.097, -2.097, 7.491], [-6.29, -2.097, 7.491], [-6.29, -10.483, 5.516], [-6.29, -6.29, 5.516], [-10.483, -10.483, 5.516], [-10.483, -6.29, 5.516], [-2.096, -2.096, 5.516], [-6.29, -2.096, 5.516], [-8.387, -10.483, 5.502], [-8.387, -6.29, 5.502], [-4.194, -10.483, 5.502], [-4.194, -6.29, 5.502], [-4.194, -2.097, 5.502], [-8.387, -2.097, 5.502], [-6.29, -8.387, 5.5], [-6.29, -4.193, 5.5], [-10.483, -8.387, 5.5], [-2.097, -4.193, 5.5], [-2.097, -0.0, 5.5], [-6.29, -0.0, 5.5], [-9.166, -4.893, 14.504], [-3.548, -4.901, 14.512], [-10.544, -7.357, 14.372], [-6.351, -4.875, 14.437], [-4.985, -7.388, 14.485], [-3.538, -9.95, 14.435], [-7.731, -7.385, 14.493], [-6.337, -10.036, 14.022], [-4.965, -12.448, 14.518], [-9.166, -9.943, 14.421], [-7.74, -12.444, 14.526], [-2.15, -2.329, 14.017], [-10.542, -12.421, 14.486], [-4.974, -2.365, 14.404], [-7.738, -2.373, 14.424], [-9.18, -3.219, 16.579], [-3.528, -3.211, 16.567], [-2.16, -5.797, 16.678], [-6.348, -3.259, 16.642], [-4.96, -5.777, 16.667], [-3.543, -8.292, 16.619], [-7.746, -5.772, 16.666], [-6.351, -8.377, 16.587], [-4.986, -10.775, 16.594], [-9.161, -8.297, 16.622], [-7.723, -10.771, 16.594], [-6.351, -13.398, 16.623], [-10.543, -10.796, 16.666], [-9.149, -13.336, 16.66], [-11.942, -13.331, 16.66], [-0.761, -1.627, 18.788], [-3.556, -1.627, 18.788], [-2.159, -4.143, 18.788], [-6.352, -1.627, 18.788], [-4.954, -4.143, 18.788], [-3.556, -6.659, 18.788], [-7.75, -4.143, 18.788], [-6.352, -6.659, 18.788], [-4.954, -9.175, 18.788], [-9.148, -6.659, 18.788], [-7.75, -9.175, 18.788], [-6.352, -11.691, 18.788], [-10.545, -9.175, 18.788], [-9.148, -11.691, 18.788], [-11.943, -11.691, 18.788], [-9.148, -4.982, 21.055], [-3.556, -4.982, 21.055], [-10.545, -7.498, 21.055], [-6.352, -4.982, 21.055], [-4.954, -7.498, 21.055], [-3.556, -10.014, 21.055], [-7.75, -7.498, 21.055], [-6.352, -10.014, 21.055], [-4.954, -12.53, 21.055], [-9.148, -10.014, 21.055], [-7.75, -12.53, 21.055], [-2.159, -2.466, 21.055], [-10.545, -12.53, 21.055], [-4.954, -2.466, 21.055], [-7.75, -2.466, 21.055]]}, "run_times": ["search of a film's placings with PET-MAD (120 atoms): 91 s on 16 vCPUs (AMD EPYC).", "r²SCAN+rVV10 relaxation of a slab, 5 runs (60 to 120 atoms): 96 to 482 s each on 16 vCPUs (AMD EPYC, Intel Xeon).", "r²SCAN+rVV10 levels of a slab (120 atoms): 104 s on 16 vCPUs (AMD EPYC)."]}